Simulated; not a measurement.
{"formula": "InGa2Al", "space_group": "Pmmm", "property": "Bader charges", "method": {"name": "r²SCAN, with Bader's analysis of the density", "program": "our DFT code", "known_error": "In our tests on over 100 crystals, our DFT code's and VASP's mean charges of an element differed by 0.01 e in the median, and by about 0.3 e at most, in perchlorates, where our DFT code's match a calculation with all the electrons."}, "notes": ["A Bader charge is not an oxidation state: in a salt it's usually smaller, and in an alloy it also counts how the atoms share the space.", "Our own script averages the atoms' charges, and gives any maximum of the density on a bond between two like atoms of a non-metal or metalloid to those atoms.", "Electrons between the atoms, as in an electride, count as an atom's unless the density has a maximum there."], "values": {"mean_charges_e": {"In": 0.1, "Ga": -0.38, "Al": 0.66}, "mean_basin_volumes_Å3": {"In": 23.8, "Ga": 20.7, "Al": 13.7}}, "structure": {"cell": {"a": 2.92, "b": 3.115, "c": 8.682}, "sites": [["In", "1a", 0, 0, 0], ["Ga", "2r", 0, 0.5, 0.2913], ["Al", "1d", 0.5, 0, 0.5]], "relaxed_in": "r²SCAN", "starting_structure": "a calculated one from the Alexandria database"}, "ground_state": {"method": "r²SCAN", "program": "our DFT code", "energy_above_hull_meV_per_atom": 79, "magnetic_order": "none"}, "run_times": {"this_property": ["Our DFT code, r²SCAN single point with Bader charges (4 atoms, 2,720 k-points): 31 s on 4 vCPUs (AMD EPYC)."]}}